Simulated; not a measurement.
{"defect": "interstitial H", "place": "2.3 Å from the electrode's outer plane at interface 2", "stack": "amorphous HfO₂ and amorphous SiO₂ between TiN(001) electrodes with 1.7 more O per nm²", "series": ["Interstitial H, in a stack of amorphous HfO₂ and amorphous SiO₂ between TiN(001) electrodes with 1.7 more O per nm², by its depth", "Interstitials at interface 2, in a stack of amorphous HfO₂ and amorphous SiO₂ between TiN(001) electrodes with 1.7 more O per nm², by the element"], "model": "The clean cell has 311 atoms and an area of 116 Å², with sides of 10.8 and 10.8 Å. It repeats the electrode and the oxide with no vacuum, so it's a shorted capacitor with two interfaces, whose outer planes of metal are 23.0 Å apart. The amorphous HfO₂ lies at interface 1 and reaches 12.2 Å from it, and the amorphous SiO₂ at interface 2. The electrode is 5 atomic planes of rock-salt TiN(001). It has r²SCAN's lattice. The oxide has 2 O atoms beyond its formula for each interface. So thin a glass lies partly in layers along the electrodes. The clean stack has fields of its own, which a charged defect feels: its bands fall towards the boundary between the oxides from both sides, by about 1.2 eV through the SiO₂. The learned potential PET-MAD melted the oxide and cooled it over 19 ps to its bulk's density, with springs that kept the electrode whole, the silica fully bonded and the layers from mixing. r²SCAN took the lowest of 3 such stacks, tried 56 local disturbances on it (none of the last round lowered it by over 0.06 eV), and relaxed its atoms and period. It is one model, and a real interface has many structures. A barrier comes from a straight line through the oxide's inner potentials, extended towards the metal, though in a glass they can bend. ", "method": "Plane-wave PAW DFT, with waves that fade out about a cutoff of 510 eV and end at 561, a shifted 2×2×1 k-mesh and 0.2 eV of Gaussian smearing, extrapolated to none. The meta-GGA r²SCAN relaxed all the atoms. The screened hybrid HSE06, the meta-GGA LAK and the GGA PBEsol are single points on its structures. Each functional's last run had a search for lower electronic states, and a free spin unless a note says otherwise. A hybrid gives the oxide the widest gap of these, and is the least suited to the metal. The learned potential PET-MAD tried it in 14 voids of this region, and relaxed 28 more starts around the best. r²SCAN relaxed 5 of the resulting forms. Before r²SCAN's lowest form was chosen, another learned potential relaxed 64 distortions of the best so far, and r²SCAN relaxed 1 of the new forms that it gave. The lattice is the clean stack's. Every formation energy includes r²SCAN's step to a 4×4×1 mesh, which is +0.01 eV. The oxide's band edges are its bulk's in the same functional, lined up by the potential at its inner atoms. A glass's lie in the tails of its bands. The cell is neutral, so any charge on the defect comes from the electrodes, whose Fermi level sets it. Every value is for this cell's 8.6 × 10¹³ defects per cm², with no correction to a lone defect. Inside the oxide that density favours smaller charges, lowers a positive defect's levels and raises a negative one's. No value has vibrations or temperature.", "known_errors": "Against 10 measured barriers for electrons, in stacks with stoichiometric interfaces, HSE06 was 1.34 eV off on average (42% of their size), mostly too low. That failed our check, as it did no better between like cases than predicting no change. Against 8 measured barriers for electrons, in stacks with oxidised interfaces, HSE06 was 0.80 eV off on average (25% of their size), mostly too low. That failed our check, as it did no better between like cases than predicting no change. A defect's shift of the barrier had the measured sign in 9 of 9 cases in HSE06, as a median over sites, though 7 of those medians were under 0.1 eV. No formation energy or size of a shift was checked. Where this model's barriers differ from a real gate's, a defect inside the oxide can take another charge there, and its energy differs by about its charge times that. In r²SCAN, doubling the cell's area (at one k-point) lowered the formation energies of charged defects inside the oxide by 0.07 to 0.21 eV in HfO₂ (four cases, averaging 3.5% of their mean size) and by 0.4 to 0.5 eV in SiO₂ (three, 23%). It moved two in amorphous Al₂O₃ by −0.1 and +0.7 eV, the second of which had rebuilt the small cell's glass, and two at an interface by up to 0.06 eV. A harder search, from other random starts, agreed within 0.02 eV in 22 of 23 sampled cases, and lowered one O vacancy in a glass by 1.4 eV (23%). Both used only PET-MAD. Further starts from another learned potential lowered 5 of 50 cases by over 0.1 eV, by a median of 0.4 eV (19%) and up to 4.8, and the method says whether this case had those. No search annealed, so a lower form can still be missed, above all in a glass.", "notes": ["The barrier's shift is this form's, and not the defect's in general. In r²SCAN another form is 0.07 eV higher, and at this cell's density shifts it by −0.02 eV instead of −0.24.", "The defect's forces on r²SCAN's structure reach 0.6 eV/Å in PBEsol, so a relaxation of its own would lower that energy."], "conventions": "A formation energy exchanges atoms with H₂ molecules. Edges and peaks count from the Fermi level, and the near atoms' places from the defect, with z rising through the oxide from interface 1 to 2. The barrier runs from the Fermi level to the oxide's conduction edge. The bands' shift fades towards a far electrode because the two are shorted. The barrier's shift follows that of the bands back to the nearer interface, and a positive one raises the electrode's effective work function. A peak is one in the density of Kohn–Sham states on the oxide's atoms near the defect, between −5 and +2.8 eV, and isn't a charge transition level. An orbital of both spins that lay wholly on those atoms would count as two states.", "formation_energy_eV": {"HSE06": 0.1, "LAK": 0.2, "r²SCAN": 0.1, "PBEsol": -0.26}, "electron_barrier_of_the_clean_interface_eV": {"HSE06": 3.0, "LAK": 2.54, "r²SCAN": 2.8, "PBEsol": 2.53}, "shift_of_that_barrier_eV": {"HSE06": -0.27, "LAK": -0.25, "r²SCAN": -0.24, "PBEsol": -0.21}, "agreement_of_the_functionals": {"formation_energy": "opposite signs, with a spread of 0.46 eV, or 279% of its mean size", "shift_of_the_barrier": "the same sign in all, with a spread of 0.06 eV, or 25% of its mean size"}, "relaxed_structure": {"r²SCAN": {"bonds_angstrom": {"H312": {"O307": 0.99}}, "largest_move_of_a_host_atom_angstrom": {"within 5 Å": 0.28, "beyond": 0.1}, "near_atoms_angstrom": {"H312": [0.0, 0.0, 0.0], "O307": [-0.5, -0.84, 0.16], "O310": [1.25, 1.35, 0.24], "Si253": [-1.34, -1.39, -1.17], "O238": [-1.39, -0.07, -2.12], "Ti6": [-0.31, -0.98, 2.33], "N16": [-0.72, 1.16, 2.33], "O286": [0.97, 1.05, -2.31], "Si261": [1.61, 2.02, -1.16], "N1": [1.8, -0.55, 2.31], "Ti19": [1.37, 1.54, 2.16], "O303": [-3.0, 0.76, 0.35], "O268": [-0.55, -2.77, -1.58], "Si289": [-2.1, 1.32, -2.58], "O250": [-2.91, -1.8, -1.07], "N4": [-2.37, -1.38, 2.34], "O279": [-1.2, 3.41, 0.25]}}}, "other_minima_without_the_electronic_search": {"r²SCAN": [{"eV_higher": 0.07, "bonded_to": "one N"}, {"eV_higher": 0.14, "bonded_to": "one N"}, {"eV_higher": 0.25, "bonded_to": "one N"}, {"eV_higher": 0.59, "bonded_to": "one Ti"}]}, "electrons": {"HSE06": {"oxide_edges_nearest_the_defect_in_the_clean_stack_eV": {"valence": -4.51, "conduction": 2.96}, "those_edges_as_the_layer_of_defects_shifts_them_eV": {"valence": -4.67, "conduction": 2.8}, "peaks_that_it_adds_in_that_gap": "none found", "bader_electrons_gained_by_the_electrode": 0.46, "bader_charges": {"H312": 0.66, "O307": -1.48}, "their_changes_from_the_clean_stack": {"O307": -0.04}, "spin_on_the_near_atoms_muB": 0.0, "shift_of_the_oxide's_bands_eV_by_distance_from_that_interface": {"5 Å": -0.15, "9 Å": -0.1, "12 Å": -0.04, "16 Å": -0.02, "18 Å": -0.01}}, "LAK": {"oxide_edges_nearest_the_defect_in_the_clean_stack_eV": {"valence": -3.72, "conduction": 2.5}, "those_edges_as_the_layer_of_defects_shifts_them_eV": {"valence": -3.87, "conduction": 2.35}, "peaks_that_it_adds_in_that_gap": "none found", "bader_electrons_gained_by_the_electrode": 0.47, "bader_charges": {"H312": 0.65, "O307": -1.49}, "their_changes_from_the_clean_stack": {"O307": -0.04}, "spin_on_the_near_atoms_muB": 0.0, "shift_of_the_oxide's_bands_eV_by_distance_from_that_interface": {"5 Å": -0.15, "9 Å": -0.09, "12 Å": -0.04, "16 Å": -0.02, "18 Å": -0.01}}, "r²SCAN": {"oxide_edges_nearest_the_defect_in_the_clean_stack_eV": {"valence": -3.6, "conduction": 2.76}, "those_edges_as_the_layer_of_defects_shifts_them_eV": {"valence": -3.74, "conduction": 2.62}, "peaks_that_it_adds_in_that_gap": "none found", "bader_electrons_gained_by_the_electrode": 0.45, "bader_charges": {"H312": 0.65, "O307": -1.48}, "their_changes_from_the_clean_stack": {"O307": -0.05}, "spin_on_the_near_atoms_muB": 0.0, "shift_of_the_oxide's_bands_eV_by_distance_from_that_interface": {"5 Å": -0.14, "9 Å": -0.09, "12 Å": -0.04, "16 Å": -0.02, "18 Å": -0.01}}, "PBEsol": {"oxide_edges_nearest_the_defect_in_the_clean_stack_eV": {"valence": -3.14, "conduction": 2.49}, "those_edges_as_the_layer_of_defects_shifts_them_eV": {"valence": -3.27, "conduction": 2.36}, "peaks_that_it_adds_in_that_gap": "none found", "bader_electrons_gained_by_the_electrode": 0.42, "bader_charges": {"H312": 0.64, "O307": -1.44}, "their_changes_from_the_clean_stack": {"O307": -0.07}, "spin_on_the_near_atoms_muB": 0.0, "shift_of_the_oxide's_bands_eV_by_distance_from_that_interface": {"5 Å": -0.12, "9 Å": -0.07, "12 Å": -0.03, "16 Å": -0.02, "18 Å": -0.01}}}, "run_times": ["survey of an interstitial's places with the learned potential PET-MAD (312 atoms): 168 s on 16 vCPUs (Intel Xeon).", "search of the defect's forms with the learned potential PET-MAD (312 atoms): 597 s on 16 vCPUs (AMD EPYC).", "relaxation with r²SCAN, 7 runs (311 to 312 atoms): 142 to 751 s each on 16 vCPUs (AMD EPYC, Intel Xeon).", "single point with r²SCAN, 4 runs (311 to 312 atoms): 472 to 1,128 s each on 32 vCPUs (AMD EPYC, Intel Xeon).", "relaxations with a learned potential, and not DFT (312 atoms): 17 s on one shared H100.", "single point with HSE06 (311 atoms): 339 s on one H100.", "single point with HSE06 (312 atoms): 327 s on one H200.", "single point with LAK, 2 runs (311 to 312 atoms): 738 to 1,218 s each on 32 vCPUs (AMD EPYC).", "single point with PBEsol, 2 runs (311 to 312 atoms): 500 to 767 s each on 32 vCPUs (AMD EPYC)."]}